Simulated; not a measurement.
{"formula": "V2FePt", "space_group": "P4/mmm", "property": "orbital make-up of the electronic states", "method": {"name": "r²SCAN, with Löwdin's projections of the states", "program": "our DFT code", "known_error": "In our tests on 61 crystals, our DFT code and VASP agreed within 0.05 eV on a centre and 1 point on a share nine times in ten, but another choice of orbitals often changes a share by 10 to 60% of itself, and typically moves a centre by 0.1 eV, or by 0.3 for an early metal's d and 0.7 for a metal's p."}, "notes": ["Our DFT code projects the states on free atoms' orbitals, made orthogonal by Löwdin's method, and our own script averages over energy, so counts and shares are approximate.", "A shell's centre is the mean energy of the middle 80% of its filled states, over all its element's atoms, and its marks are the means around their 10% and 90% points. Its count includes its share of the bonds, so a formally empty shell has one too.", "Energies are from the Fermi level, and states are counted down to −12 eV, or −17 for V 3d. A shell may have gaps between its marks, so its centre is a mean and needn't be a level. Weight in a distant band can pull a mark far out, and the centre too.", "Densities of states are of both spins, and are converged to about 5%, except beside narrow peaks and in dips. Those at the Fermi level are averaged over about 0.1 eV, so beside a steep edge they take in its tail.", "The rest of the states lies in shells that aren't named, such as most elements' outer s, or in no orbital, as between the atoms. Most metals' empty p shells aren't projected on, so their neighbours' counts and shares take in part of that weight.", "These states are calculated without spin–orbit coupling, which would split Pt 5d.", "The remaining notes are on the crystal's structure and ground state.", "r²SCAN puts the magnetic metals Cr, Fe and Co too low in energy beside many of their compounds, so one that has been made can seem unstable, most of all where that element is among its competing phases.", "r²SCAN can give a metal moments that are too large, or that the real one lacks, and can choose the wrong order."], "structure": {"cell": {"a": 2.722, "c": 7.013}, "sites": [["V", "2g", 0, 0, 0.2235], ["Fe", "1c", 0.5, 0.5, 0], ["Pt", "1d", 0.5, 0.5, 0.5]], "relaxed_in": "r²SCAN", "starting_structure": "a calculated one from the Alexandria database"}, "values": {"filled_shells": {"V 3d": {"electrons_per_atom": 3.9, "centre_eV": -1.98, "lower_mark_eV": -4.7, "upper_mark_eV": -0.3}, "Fe 3d": {"electrons_per_atom": 6.8, "centre_eV": -2.31, "lower_mark_eV": -3.8, "upper_mark_eV": -0.7}, "Pt 5d": {"electrons_per_atom": 8.9, "centre_eV": -4.29, "lower_mark_eV": -6.1, "upper_mark_eV": -2.0}}, "states_at_the_fermi_level_per_eV_per_atom": 0.7, "mean_states_per_eV_per_atom_in_ranges_from_the_fermi_level": {"−1.5 to 0 eV": 1.08, "−0.3 to 0 eV": 0.86, "0 to 0.3 eV": 1.0, "0 to 1.5 eV": 1.13}, "shares_at_the_fermi_level_percent": {"V 3d": 68, "Fe 3d": 17, "Pt 5d": 7, "the rest": 8}, "states_at_the_fermi_level_per_eV_per_atom_of_its_element": {"V 3d": 0.95, "Fe 3d": 0.47, "Pt 5d": 0.2}}, "ground_state": {"method": "r²SCAN", "program": "our DFT code", "energy_above_hull_meV_per_atom": 185, "magnetic_order": "antiferromagnetic"}, "notes_on_the_results": {"notes": ["Within 1.5 eV of the Fermi level the density of states, per eV and atom and averaged over about 0.1 eV, is highest (1.58) at +1.30 eV. Within 1.5 eV of the Fermi level it is lowest (0.70) at the Fermi level."]}, "run_times": {"this_property": ["Our DFT code, r²SCAN single point with density of states (8 atoms, 10×10×10 k-mesh, 18×18×18 k-mesh for the density of states, spin-polarised): 32 s on 16 vCPUs (AMD EPYC)."]}}